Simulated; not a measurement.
{"formula": "SrPbO3", "space_group": "Pnma", "property": "relaxed structure and ground state", "method": {"name": "PBEsol", "program": "VASP 6.6.1", "in_general": "The crystal is relaxed with density functional theory in VASP, a plane-wave PAW code, using PBEsol, a GGA functional, with spin. DFT starts from a learned potential's guess (PET-MAD or PET-OMat) where that lies near the starting structure, and from the starting structure too where the guess goes far. A few collinear magnetic orders are tried wherever a moment survives, and the relaxation keeps the starting symmetry unless such an order lowers it. All this is at 0 K, for perfectly ordered crystals, without zero-point energy, spin–orbit coupling, a Hubbard U or long-range dispersion forces. VASP gives the energies, forces and stresses, and our own optimiser moves the atoms and the cell, with the stress corrected for the finite cutoff."}, "values": {"volume_Å3_per_atom": 14.73, "density_g_per_cm3": 7.73, "formation_energy_eV_per_atom": -1.799, "band_gap_eV": 0.89, "least_direct_gap_eV": 0.89, "magnetic_order": "none"}, "structure": {"cell": {"a": 6.025, "b": 8.341, "c": 5.864}, "sites": [["Sr", "4c", 0.0524, 0.25, 0.4854], ["Pb", "4a", 0, 0, 0], ["O", "4c", 0.4585, 0.25, 0.6035], ["O", "8d", 0.2038, 0.5546, 0.7003]], "relaxed_in": "PBEsol", "starting_structure": "a measured one from the Crystallography Open Database", "before_relaxation": {"space_group": "Pnma", "cell": {"a": 5.964, "b": 8.32, "c": 5.86}, "sites": [["Sr", "4c", 0.0453, 0.25, 0.4879], ["Pb", "4a", 0, 0, 0], ["O", "4c", 0.4654, 0.25, 0.6129], ["O", "8d", 0.204, 0.553, 0.7046]]}}, "measured": ["Measured at an unlisted temperature: a = 5.964 Å, b = 8.320 Å and c = 5.860 Å (Zeitschrift für Naturforschung B 30, 277, 1975; COD 2002889). The relaxed volume is 1.4% larger. In the measured cell, the relaxed fractional coordinates put every atom within 0.07 Å of its measured place."], "notes_on_the_results": {"notes": ["Relaxed SrPbO₃: space group Pnma, 20 atoms in the primitive cell, 14.73 Å³ per atom, 7.73 g/cm³", "Neighbours: Sr has 8 O at 2.48 to 2.98 Å [1 more O at 3.50 Å]. Pb has 6 O (2 at 2.18 and 4 at 2.19 Å) [PbO₆ octahedron]. O1 has 2 Pb at 2.19 Å (145° apart) and 2 Sr at 2.48 and 2.54 Å. O2 has 2 Pb at 2.18 and 2.19 Å (148° apart) and 3 Sr (1 at 2.49, 1 at 2.76 and 1 at 2.98 Å). The shortest Sr–Pb distance is 3.41 Å.", "Formation energy: −1.799 eV per atom, from fcc Sr (space group Fm-3m), fcc Pb (space group Fm-3m) and O₂ molecules.", "Magnetism: no moments survive from a start with parallel spins.", "Band gap (PBEsol): 0.89 eV, direct, at Γ."]}, "run_times": {"this_calculation": ["VASP, PBEsol single point, 2 runs (20 atoms): 97 s (3×3×3 k-mesh, spin-polarised, light settings) and 1.8 min (72 k-points) on 32 vCPUs (AMD EPYC).", "The learned potential PET-OMat, finite-difference Hessian to precondition DFT's relaxation (20 atoms): 12 s on 4 vCPUs (AMD EPYC).", "VASP, PBEsol relaxation (20 atoms, 36 k-points, 3 steps): 2.7 min on 32 vCPUs (AMD EPYC).", "VASP, PBEsol single point with band energies (20 atoms, 72 k-points, bands at 129 k-points): 6.0 min on 32 vCPUs (AMD EPYC).", "Together these used 6.5 vCPU-hours."]}}